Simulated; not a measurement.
{"formula": "HgCd2O3", "space_group": "Imm2", "property": "electric field gradients and quadrupole couplings", "method": {"name": "r²SCAN", "program": "dft", "known_error": "These runs use's own PAW data, which differ from the ground state's."}, "notes": ["The gradients are for atoms at rest. Vzz is the tensor's principal value of largest size. A coupling is the size of eQVzz/h, for the isotope's tabulated quadrupole moment Q (Stone, IAEA, INDC(NDS)-0833, 2021). A site's number counts its element's sites in the structure's order.", "Spin–orbit coupling is left out, which can move the gradients at and beside Hg. In our tests it moved some heavy elements' by next to nothing, and Bi's in Bi₂Se₃ by over half.", "We haven't compared a gradient at Hg with measurement, so the known error doesn't cover it.", "The remaining notes are on the crystal's structure and ground state.", "The ground state's two gaps alone don't show whether spin–orbit coupling has inverted the bands."], "caution": "Some of these results are doubtful; see the notes after them.", "structure": {"cell": {"a": 3.616, "b": 10.871, "c": 5.12}, "sites": [["Hg", "2a", 0, 0, 0], ["Cd", "4d", 0, 0.3329, 0.0072], ["O", "2b", 0, 0.5, 0.7689], ["O", "4d", 0, 0.1714, 0.7496]], "relaxed_in": "r²SCAN", "starting_structure": "a calculated one from the Alexandria database"}, "values": {"sites": {"Hg": {"Vzz_1e21_V_per_m2": 3.32, "asymmetry": 0.01, "Vzz_axis": "along a", "isotope": "201Hg", "quadrupole_coupling_size_MHz": 31.1, "highest_NQR_line_MHz": 15.5}, "Cd": {"Vzz_1e21_V_per_m2": 0.58, "asymmetry": 0.56}, "O1": {"Vzz_1e21_V_per_m2": -2.14, "asymmetry": 0.67, "isotope": "17O", "quadrupole_coupling_size_MHz": 1.32, "highest_NQR_line_MHz": 0.37}, "O2": {"Vzz_1e21_V_per_m2": 2.5, "asymmetry": 0.07, "isotope": "17O", "quadrupole_coupling_size_MHz": 1.55, "highest_NQR_line_MHz": 0.464}}}, "ground_state": {"method": "r²SCAN", "program": "dft", "energy_above_hull_meV_per_atom": 136, "magnetic_order": "none"}, "notes_on_the_results": {"notes": ["At Cd, O1 and O2, a coarser mesh of k-points may change the gradient by up to a quarter, or by 0.04 × 10²¹ V/m² where it is small.", "The remaining notes are on the crystal's structure and ground state.", "Another structure of this formula, one from Alexandria in space group R-3m, lies 130 meV per atom below the crystal.", "The ground state's bands, in r²SCAN, touch or overlap only slightly, and that functional can close a real gap."]}, "run_times": {"this_property": ["r²SCAN single point with electric field gradients (6 atoms, 4,096 k-points): 52 s on 4 vCPUs (Intel Xeon).", "r²SCAN single point with electric field gradients on a coarser k-mesh as a check (6 atoms, 2,000 k-points): 22 s on 4 vCPUs (Intel Xeon).", "Together these used 4.9 vCPU-minutes."]}}